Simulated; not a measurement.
{"material": "amorphous Ta₈₉Y₁₁ oxide", "nominal_atomic_percent": {"O": 70.5, "Ta": 26.25, "Y": 3.24}, "how_its_cells_were_made": "The learned potential PET-MAD-S 1.6 cooled 6 melts of about 102 atoms (starting temperature 4100 to 4500 K) at 91 to 99 K/ps, with its pressure corrected to DFT's, to 45% of their starting temperature, and then to 300 K in a few ps. VASP, in r²SCAN+rVV10 without spin, then relaxed each glass's atoms and volume at 0 K. Springs kept the hot anions from pairing. So fast a quench leaves more disorder than a real glass has, and the composition may really crystallise or unmix.", "cell": "Number 2 of 6. One cell's values scatter about the glass's.", "atoms_in_the_cell": {"O": 71, "Ta": 26, "Y": 4}, "structure": {"method": "A learned potential's quench, last relaxed in r²SCAN+rVV10 by our DFT code.", "cubic_cell_side_angstrom": 11.161, "positions_angstrom": {"O": [[10.29, 7.83, 8.23], [3.64, 10.0, 9.8], [7.6, 7.85, 7.38], [5.73, 5.47, 11.07], [5.22, 2.83, 5.98], [0.64, 6.07, 1.38], [5.18, 8.91, 5.68], [4.3, 7.2, 7.36], [0.62, 1.19, 0.5], [8.45, 10.44, 0.64], [9.53, 10.99, 3.44], [0.76, 4.91, 9.51], [10.33, 3.86, 0.77], [3.44, 8.41, 4.05], [6.92, 0.77, 8.99], [2.11, 10.93, 3.44], [3.49, 4.07, 10.16], [5.6, 9.42, 8.38], [4.24, 0.9, 8.0], [11.03, 9.88, 1.37], [9.71, 7.54, 5.49], [6.73, 2.55, 0.52], [3.65, 5.89, 1.68], [5.78, 3.45, 8.92], [8.9, 3.71, 4.31], [3.93, 7.26, 10.45], [7.43, 1.61, 4.11], [4.64, 1.71, 3.35], [2.1, 8.48, 1.67], [0.86, 7.93, 10.63], [2.13, 8.27, 8.4], [10.63, 10.09, 5.52], [6.49, 0.14, 6.32], [1.82, 2.44, 8.82], [2.38, 4.38, 7.14], [10.56, 10.19, 10.05], [4.36, 2.89, 1.18], [10.77, 8.11, 3.22], [3.6, 0.07, 1.42], [10.43, 2.45, 7.8], [9.37, 1.46, 10.31], [9.95, 1.68, 5.44], [4.04, 0.39, 5.37], [1.95, 3.74, 1.37], [5.9, 10.8, 0.09], [4.85, 8.78, 1.72], [9.24, 0.18, 7.69], [8.1, 4.96, 0.76], [0.78, 5.23, 3.78], [8.38, 3.48, 9.58], [4.53, 1.51, 10.5], [2.11, 6.8, 5.81], [6.86, 7.89, 0.44], [0.75, 10.48, 7.92], [1.39, 1.15, 5.97], [6.24, 11.03, 2.54], [8.67, 6.11, 3.2], [8.11, 5.32, 6.0], [9.09, 1.69, 1.61], [6.27, 6.37, 2.42], [7.91, 9.37, 5.2], [2.54, 3.13, 4.38], [0.27, 3.99, 6.02], [3.72, 5.39, 4.7], [5.9, 6.53, 5.02], [8.08, 8.68, 2.68], [6.23, 4.02, 3.65], [9.6, 7.48, 0.67], [11.01, 2.61, 3.12], [8.0, 2.73, 6.99], [9.93, 5.07, 7.56]], "Ta": [[8.64, 3.11, 0.22], [8.46, 1.71, 8.56], [9.42, 3.66, 6.17], [5.13, 0.04, 9.31], [0.37, 8.93, 9.05], [2.6, 1.18, 4.58], [3.22, 9.55, 2.56], [8.12, 6.67, 1.48], [5.77, 1.4, 5.04], [7.0, 9.68, 1.38], [9.13, 6.83, 7.03], [0.73, 3.77, 8.08], [4.07, 7.21, 5.45], [6.63, 9.42, 6.59], [3.9, 8.34, 8.91], [10.88, 0.32, 6.69], [7.2, 5.41, 4.25], [9.26, 1.73, 3.6], [9.49, 9.2, 4.16], [0.14, 7.97, 1.4], [0.37, 4.17, 2.19], [1.85, 5.01, 5.29], [5.32, 3.69, 10.66], [5.19, 1.05, 1.36], [10.26, 0.15, 0.43], [5.04, 6.91, 1.04]], "Y": [[3.98, 3.02, 7.84], [2.4, 2.14, 10.99], [4.13, 3.98, 3.04], [2.11, 5.8, 10.94]]}}, "density": {"method": "The volume that VASP's r²SCAN+rVV10 gave after the learned potential's quench.", "known_error": "It was 4% from the measured density (root mean square) in 45 oxide glasses and dense films.", "g_per_cm3": 7.4}, "thermal_conductivity": {"method": "Calculated by the harmonic theory of Allen and Feldman, in r²SCAN+rVV10 without spin, by our plane-wave PAW DFT code. That relaxed the cell's atoms again at its volume, to 0.003 eV/Å, and found its force constants by perturbation theory, at 500 eV and Γ. They were interpolated to 4×4×4 wavevectors, with the long-ranged forces of the Born charges. A mode's diffusivity sums its couplings to the others by the heat flux, and we gave that sum's delta function a Gaussian's standard deviation of 1.1 meV, which is four spacings of the lower half of the modes. The modes have Bose–Einstein statistics, and the structure is frozen at every temperature. Anharmonicity, the long free paths of sound waves, any electrons' heat and a film's interfaces are left out.", "known_error": "It usually reads low, and it failed its check on films. For about 55 bulk oxide glasses at room temperature, it gave a median 0.8 of the measured value, and 0.65 to 1.1 for eight in ten. About a quarter of those were measured as diffusivities, which we multiplied by our own heat capacities. For 19 oxide and nitride films the median was 0.8 too, but that range was 0.5 to 1.6, and it predicted the changes between one laboratory's films no better than assuming none. In–Zn and In–Ga–Zn oxides read 0.45 to 0.75, and no oxide of Hf or Zr could be checked. Other temperatures are nearly unchecked, and the cold values can be much lower still, as Si₃N₄'s was at 100 K.", "at_300_k_w_per_m_k": 0.72, "along_x_y_and_z_at_300_k_w_per_m_k": [0.732, 0.739, 0.688], "by_temperature_w_per_m_k": {"100 K": 0.376, "150 K": 0.506, "200 K": 0.6, "250 K": 0.669, "300 K": 0.72, "400 K": 0.787, "500 K": 0.826, "600 K": 0.85}}, "dielectric_response": {"method": "Perturbation theory in r²SCAN+rVV10 by our DFT code, on a shifted 2×2×2 mesh, with the ions' part from the harmonic modes at Γ. One soft mode can dominate that part in a cell.", "known_error": "These weren't themselves checked against measurements. In 356 oxide cells both constants were a median 2% above those of a method in VASP, whose static constant erred by about 25% against measured oxides. That one was 1.6 to 1.8 times too high for five of nine films with much La or Zr, and only 0.4 to 0.6 of the four highest measured constants, those of Nb₂O₅, SrTa₂O₆, LaLuO₃ and a bismuth borate.", "electronic_dielectric_constant": 4.27, "static_dielectric_constant": 20.4, "mean_born_charges_e": {"O": -2.48, "Ta": 6.14, "Y": 4.12}}, "run_times": ["r²SCAN+rVV10 relaxation, perturbation theory with a field and Allen–Feldman sums in our DFT code (101 atoms): 730 s on 16 vCPUs (AMD EPYC)."]}